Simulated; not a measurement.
{"formula": "MnAmOTe2", "space_group": "C2/m", "property": "plasma frequency and Fermi velocity", "method": {"name": "r²SCAN", "program": "The DFT code and BoltzTraP2 26.3.1", "known_error": "In our tests on 28 metals, its plasma frequencies missed the measured ones by 13% in the median and were mostly too high, most of all in the magnets Fe and FeSn, at 1.7 and 2.6 times the measured."}, "notes": ["BoltzTraP2 interpolated the bands from 5514 irreducible k-points. The sums over the Fermi surface are at 300 K, without spin–orbit coupling. The plasma frequency is Drude's, unscreened. All electrons are taken to have one mean free path λ, which isn't calculated. Correlations that make electrons heavier are left out.", "In reality an actinide's 5f bands are much changed by spin–orbit coupling and by correlation, which are left out, so these figures are only a rough guide wherever those bands reach the Fermi level.", "These are the figures of the magnetic order that is given, and can change much with that order.", "The remaining notes are on the crystal's structure and ground state.", "Nearly all the compounds of Am from which the hull is built are copies of like elements' compounds, so a missing competing phase is likelier than usual.", "A partly filled 5f shell has several states in r²SCAN, and a calculation can end in one that is up to 0.1 eV per atom above the lowest, with another gap and another ranking of the magnetic orders. In our tests, r²SCAN's volumes for metals with moments on americium ran from 4 to 15% too large. In our tests against measurement, r²SCAN bound trivalent americium too weakly, by about 0.8 eV for each Am atom, and tetravalent by 0.4. So it can make americium divalent where it really isn't.", "The ground state's moments on americium are the spins alone, without the orbital moments that spin–orbit coupling brings. In trivalent americium, the usual kind, the orbital moment cancels the spin, so americium may really have no moment.", "DFT can miss strong correlation in the 5f bands of americium, so the real states at the Fermi level may be quite different.", "r²SCAN can give a metal moments that are too large, or that the real one lacks, and can choose the wrong order."], "caution": "The crystal's structure or ground state is in some doubt; see the notes after the results.", "values": {"plasma_frequency_eV": 1.86, "rms_fermi_velocity_1e5_m_per_s": 2.11, "resistivity_times_mean_free_path_1e-16_ohm_m2": 35.5, "lowest_plasma_frequency_eV": 1.45, "highest_plasma_frequency_eV": 2.18, "resistivity_times_mean_free_path_along_best_axis_1e-16_ohm_m2": 29.4, "resistivity_times_mean_free_path_along_worst_axis_1e-16_ohm_m2": 42.7, "spin_polarisation_of_current_percent": 48}, "structure": {"cell": {"a": 12.027, "b": 4.026, "c": 9.255, "beta": 91.71}, "sites": [["Mn", "2a", 0, 0, 0], ["Mn", "2d", 0, 0.5, 0.5], ["Am", "4i", 0.2235, 0, 0.3381], ["O", "4i", 0.3387, 0, 0.55], ["Te", "4i", 0.056, 0, 0.7101], ["Te", "4i", 0.3528, 0, 0.9512]], "relaxed_in": "r²SCAN", "starting_structure": "a guess, made by putting other elements into another crystal's structure, with its cell estimated from like compounds, by learned potentials and a fit to DFT's volumes"}, "ground_state": {"method": "r²SCAN", "program": "dft", "energy_above_hull_meV_per_atom": 55, "magnetic_order": "ferromagnetic"}, "notes_on_the_results": {"notes": ["The plasma frequency is 2.18 eV along b, 1.89 at 4° from a and 1.45 at 4° from the normal to the ab plane, with a root mean square of 1.86.", "The resistivity times λ is 29.4 × 10⁻¹⁶ Ω m² along b, 37.0 at 18° from the normal to the bc plane and 42.7 at 18° from c, with a harmonic mean of 35.5.", "The mean plasma frequency is 1.60 eV for the majority spin and 0.95 eV for the minority spin, which add in squares. In these sums the two spins have 0.64 and 0.03 states per eV and atom, with root-mean-square velocities of 1.86 and 5.05 × 10⁵ m/s. With one relaxation time, the current's spin polarisation is 48%, in favour of the majority spin.", "The remaining notes are on the crystal's structure and ground state.", "Spin–orbit coupling takes the ground state's density of states at the Fermi level from 0.71 to 0.93 per eV per atom. So large a change may come from a sharp peak, and is then unreliable."]}, "run_times": {"this_property": ["r²SCAN single point with band energies, 24 runs (10 atoms, 384 k-points, spin-polarised): from 65 s to 5.2 min (both of those: bands at 459 k-points) on 16 vCPUs, summing to 68 min.", "BoltzTraP2, band interpolation and Boltzmann transport, 4 runs (10 atoms, 12 bands): from 5 s (111 irreducible k-points) to 17 s (1,887 irreducible k-points) on 4 vCPUs, summing to 36 s.", "BoltzTraP2, band interpolation and Boltzmann transport (10 atoms, 12 bands, 5,514 irreducible k-points): 1.7 min on 32 vCPUs (AMD EPYC).", "Together these used 19 vCPU-hours."]}}